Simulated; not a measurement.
{"formula": "CuAs7PS7Cl", "space_group": "P2_1/c", "property": "relaxed structure and formation energy", "method": {"name": "r²SCAN+rVV10", "program": "dft", "known_error": "On crystals of molecules or chains in our tests, it missed measured formation enthalpies by 0.07 eV per atom and volumes by 3% on average. Its competing phases and elements may have used any of our builds. Put on one zero, their energies agreed within 0.13 meV per atom in nine of ten, but about one magnetic run in fifty ended in another state."}, "notes": ["The hull is built from a list of measured and predicted phases of these elements, in the same method. Most of those were relaxed by a learned potential and then loosely by DFT, which in a few left the potential's cell as it was.", "In our tests the cohesive energies of 22 transition metals missed by 0.4 eV per atom on average, and a compound carries its elements' errors in proportion.", "A label such as As1 counts that element's sites, in the structure's order.", "Our list of phases has no other structure of this formula, so none was compared.", "r²SCAN binds monovalent Cu in halides too weakly against divalent Cu and the metal, by 0.3 to 0.5 eV for each Cu atom in our tests against measurement. So it makes the real CuCl, CuBr and CuI unstable, and halides with less Cu too stable.", "r²SCAN+rVV10 puts Cu's and Ag's filled d levels too high, so such a compound's gap is typically 0.6 to 1.1 eV too narrow, and can close."], "values": {"formation_energy_eV_per_atom": -0.244, "energy_above_hull_meV_per_atom": 0, "cohesive_energy_eV_per_atom": 3.3, "band_gap_eV": 2.05, "gap_is_direct": true, "least_direct_gap_eV": 2.05, "density_g_per_cm3": 3.41, "volume_Å3_per_atom": 25.16, "magnetic_order": "none", "dimensions_of_bonding": 1, "is_polar": false, "nearest_neighbours_Å": {"P–S": 2.09, "Cu–P": 2.18, "As–S": 2.23, "Cu–Cl": 2.33}, "neighbours": {"Cu": "1 P at 2.18 Å, 2 S at 2.30 and 2.33 Å and 1 Cl at 2.33 Å [CuPS₂Cl tetrahedron, angles 96 to 124°]", "As1, As2, As3 and As4": "2 S at 2.23 to 2.29 Å (93 to 95° apart) and 1 As at 2.58 Å", "As5, As6 and As7": "1 S at 2.24 to 2.26 Å and 2 As at 2.48 to 2.50 Å", "P": "3 S (1 at 2.09 and 2 at 2.10 Å) and 1 Cu at 2.18 Å", "S1 and S2": "2 As at 2.27 to 2.29 Å and 1 Cu at 2.30 to 2.33 Å", "S3 and S4": "2 As at 2.23 to 2.24 Å (102° apart)", "S5, S6 and S7": "1 P at 2.09 to 2.10 Å and 1 As at 2.24 to 2.26 Å (P–S–As 103 to 104°)", "Cl": "1 Cu at 2.33 Å"}, "lowest_mixture_of_other_formulas": [{"formula": "As4S4", "space_group": "P2_1/c", "share_of_atoms": 0.392, "formation_energy_eV_per_atom": -0.163, "structure_is_from": "the Materials Project"}, {"formula": "As2P2S7", "space_group": "P2_1/c", "share_of_atoms": 0.216, "formation_energy_eV_per_atom": -0.235, "structure_is_from": "the Materials Project"}, {"formula": "Cu3PS4", "space_group": "Pmn2_1", "share_of_atoms": 0.157, "formation_energy_eV_per_atom": -0.376, "structure_is_from": "the Materials Project"}, {"formula": "As", "share_of_atoms": 0.157}, {"formula": "AsCl3", "space_group": "P2_12_12_1", "share_of_atoms": 0.078, "formation_energy_eV_per_atom": -0.905, "structure_is_from": "the Materials Project"}], "energy_above_that_mixture_meV_per_atom": 0}, "measured": ["Measured at 123 K: a = 9.531 Å, b = 13.201 Å, c = 13.563 Å and β = 96.22° (Schwarz et al., Inorganic Chemistry, 2011; COD 4327147). The relaxed volume is 0.9% larger. In the measured cell, the relaxed fractional coordinates put every atom within 0.07 Å of its measured place.", "Measured: volume 24.95 Å³/atom (123 K, diffraction)."], "structure": {"cell": {"a": 9.546, "b": 13.282, "c": 13.577, "beta": 96.26}, "sites": [["Cu", "4e", 0.1247, 0.1687, 0.2125], ["As", "4e", 0.0367, 0.1398, 0.9417], ["As", "4e", 0.0992, 0.1078, 0.494], ["As", "4e", 0.1154, 0.6679, 0.9218], ["As", "4e", 0.1406, 0.7493, 0.1665], ["As", "4e", 0.3322, 0.5358, 0.3031], ["As", "4e", 0.4249, 0.0638, 0.6699], ["As", "4e", 0.4778, 0.1165, 0.8469], ["P", "4e", 0.3209, 0.0853, 0.2099], ["S", "4e", 0.0064, 0.6084, 0.1649], ["S", "4e", 0.0583, 0.6655, 0.4128], ["S", "4e", 0.214, 0.2479, 0.9807], ["S", "4e", 0.2747, 0.6905, 0.0535], ["S", "4e", 0.3121, 0.5403, 0.6153], ["S", "4e", 0.3799, 0.0246, 0.3502], ["S", "4e", 0.4961, 0.6574, 0.3261], ["Cl", "4e", 0.1509, 0.1582, 0.7357]], "relaxed_in": "r²SCAN+rVV10", "before_relaxation": {"source": "a measured one from the Crystallography Open Database", "space_group": "P2_1/c", "cell": {"a": 9.531, "b": 13.201, "c": 13.563, "beta": 96.22}, "sites": [["Cu", "4e", 0.1267, 0.1721, 0.2107], ["As", "4e", 0.0317, 0.1387, 0.9411], ["As", "4e", 0.0964, 0.1086, 0.4946], ["As", "4e", 0.1184, 0.668, 0.923], ["As", "4e", 0.141, 0.7493, 0.167], ["As", "4e", 0.3298, 0.5358, 0.302], ["As", "4e", 0.4223, 0.0625, 0.671], ["As", "4e", 0.4721, 0.1153, 0.8466], ["P", "4e", 0.3246, 0.0858, 0.2085], ["S", "4e", 0.0075, 0.608, 0.1636], ["S", "4e", 0.0638, 0.6648, 0.4143], ["S", "4e", 0.2108, 0.246, 0.9812], ["S", "4e", 0.277, 0.6898, 0.0554], ["S", "4e", 0.3169, 0.5402, 0.6139], ["S", "4e", 0.3824, 0.024, 0.3486], ["S", "4e", 0.4913, 0.6576, 0.3257], ["Cl", "4e", 0.1458, 0.1544, 0.7357]]}}, "notes_on_the_results": {"notes": ["DFT reaches this structure both by itself and after a learned potential has taken the relaxation's first steps. No distortion of lower symmetry was looked for, except any that an order of spins or orbitals brings, so the crystal may be unstable against one.", "The strongest bonds, judged by their lengths, form chains, and the shortest contact between those is As–Cl at 3.12 Å.", "The formation energy is relative to fcc Cu, grey As, black P (measured enthalpies usually start from red P or else from white P, which lies higher), orthorhombic S₈ and Cl₂ molecules.", "The relaxed crystal is itself among the listed phases, one from the Materials Project, and the Materials Project or the COD lists a sample in its space group.", "No moments survive from a start with parallel spins.", "The band gap is direct, at Γ. The valence bands are as high at a point near k = (0.06, 0.06, 0.27), to within 0.01 eV. Here k is in the reciprocal axes of the conventional cell."]}, "run_times": {"relaxation_and_ground_state": ["The learned potential PET-MAD, first guess at the structure, which DFT may not use (68 atoms): 16 s on 4 vCPUs (AMD EPYC).", "r²SCAN+rVV10 single point, 2 runs (68 atoms, spin-polarised): 33 s (8 k-points) and 59 s (6 k-points) on 16 vCPUs (Intel Xeon).", "r²SCAN+rVV10 relaxation, 3 runs (68 atoms): from 49 s (4 k-points, 7 steps) to 80 s (6 k-points, 12 steps) on 16 vCPUs (Intel Xeon), summing to 3.1 min.", "r²SCAN+rVV10 single point with band energies, 3 runs (68 atoms, 8 k-points): from 21 s (bands at 7 k-points) to 1.8 min (bands at 47 k-points) on 16 vCPUs (Intel Xeon), summing to 3.1 min.", "Together these used 2.1 vCPU-hours."]}}